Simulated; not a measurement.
{"material": "amorphous Si₂₀As₉Te₇₁", "family": "selector and phase-change alloys", "design": {"base": "Te", "second": "Si", "second_percent": 20, "third": "As", "third_percent": 9, "fourth": null, "fourth_percent": 0}, "nominal_atomic_percent": {"As": 9.0, "Si": 20.0, "Te": 71.0}, "method": "One cell of this glass, which learned potentials quenched from the melt and DFT then relaxed. One cell's values scatter about the glass's. The melts were cooled under a load, which was chosen to bring six trial glasses near their measured densities. So fast a quench leaves more disorder than a real glass has, and the composition may really crystallise or unmix. VASP then calculated the cells in r²SCAN+rVV10 at one k-point, without spin. A cell counts as relaxed if no force is over 0.15 eV/Å. A learned potential proposes how the ions follow a strain or a field, and directions in which it slides are pinned. That can leave one cell's modulus a fifth too high. The moduli are Voigt's averages, an upper bound. Neighbours are counted within 0.4 Å of the sum of their covalent radii but not across four-membered rings, and their means are over the atoms. The mean bond length averages each kind of bond's median. The formation energy is from the elements' crystals and molecules, whose runs had their own cutoff and k-meshes, with no correction. The electrons' responses are plain r²SCAN's. The spectrum is of independent electrons on a finer mesh, with the empty bands raised by HSE06's shift. Tauc's line is fitted where α is 100,000 to 400,000 per cm. The index is at 1550 nm, from that spectrum alone. The index leaves out the defects' absorption, below the Tauc gap or under 0.25 eV in r²SCAN. A nearly gapless cell's index can be a fifth from the others'.", "check_against_measurements": {"summary": "Against measurements on chalcogenide films and glasses, this method's mean error, and its root-mean-square error in a change, were: density 3% low and 4% (32 cases, and 1 with no value); Young's modulus 14% low and 20% (32 cases); index 7% high and 11% (18 cases); dielectric constant κ 4% high and 24% (8 cases, and 2 with no value); Tauc gap 22% low and 29% (27 cases). Over amorphous materials of all sorts, they were 1% high and 2% for 50 bond lengths, and 1% high and 13% for 53 coordination numbers. Between like materials the Tauc gap did no better than predicting no change. There were too few cases to judge dielectric constant κ. No formation energy or thermal conductivity was compared.", "properties": {"density": {"bar": "met", "least_change_taken_as_resolved": "10%"}, "Young's modulus": {"bar": "missed, with an error in a change of 20%, against a bar of 13% and 44% for predicting no change", "least_change_taken_as_resolved": "22%"}, "refractive index": {"bar": "missed, with an error in a change of 11%, against a bar of 3.5% and 22% for predicting no change", "least_change_taken_as_resolved": "13%"}, "mean bond length": {"bar": "missed, with an error in a change of 2.7% among films, against a bar of 2% and 22% for predicting no change", "least_change_taken_as_resolved": "4%"}, "mean coordination number": {"bar": "missed, with an error in a change of 13% (15% among films), against a bar of 10% and 69% for predicting no change", "least_change_taken_as_resolved": "17%"}}, "failed": {"Tauc gap, between like materials": "an error in a change of 29%, against a bar of 9% and 24% for predicting no change"}}, "atoms_in_the_cell": {"As": 8, "Si": 20, "Te": 70}, "density_g_per_cm3": 4.855, "youngs_modulus_gpa": 17.865, "mean_coordination": 2.612, "mean_bond_length_angstrom": 2.619, "formation_energy_ev_per_atom": 0.049, "refractive_index": 3.679, "tauc_gap_ev": 0.871, "bulk_modulus_gpa": 14.247, "shear_modulus_gpa": 6.919, "hse06_gap_between_levels_at_gamma_ev": 0.904, "failures": ["It gave no response to a field. The electrons didn't reach self-consistency."], "structure_from_the_learned_potential": {"cubic_cell_side_angstrom": 14.93, "positions_angstrom": {"As": [[13.932, 14.566, 9.648], [14.321, 13.158, 7.606], [1.09, 14.499, 4.329], [6.579, 12.663, 5.452], [7.305, 4.234, 14.293], [9.12, 0.518, 12.102], [9.276, 13.069, 8.731], [9.098, 0.069, 7.165]], "Si": [[14.329, 5.828, 12.167], [13.285, 8.234, 6.364], [0.746, 8.493, 11.283], [8.603, 13.602, 13.624], [7.037, 4.017, 5.606], [7.256, 6.452, 10.634], [4.564, 11.477, 2.205], [1.719, 10.428, 2.341], [0.486, 1.421, 2.868], [14.311, 14.903, 5.957], [9.618, 4.7, 14.526], [2.684, 11.624, 11.026], [13.398, 0.543, 0.539], [4.309, 8.651, 9.766], [7.81, 8.861, 8.046], [5.568, 7.676, 1.454], [1.785, 2.82, 5.838], [12.451, 6.896, 0.83], [10.464, 14.305, 10.414], [10.956, 12.24, 0.434]], "Te": [[7.119, 7.229, 3.396], [3.135, 2.82, 10.399], [1.719, 8.574, 0.6], [10.898, 10.212, 1.892], [12.208, 14.401, 4.672], [8.964, 13.582, 4.972], [14.08, 3.955, 10.511], [3.501, 3.838, 14.634], [11.926, 9.372, 8.095], [0.394, 9.647, 5.742], [7.035, 12.752, 10.055], [3.244, 6.758, 1.979], [6.868, 0.536, 10.703], [9.272, 13.936, 1.142], [13.415, 12.94, 0.538], [6.488, 0.614, 7.167], [7.962, 8.313, 12.186], [2.642, 11.958, 8.575], [4.777, 6.233, 10.386], [6.784, 3.314, 8.007], [12.015, 1.415, 13.593], [11.788, 5.496, 8.451], [5.404, 9.457, 7.603], [11.826, 1.159, 9.247], [5.667, 0.446, 0.353], [11.736, 7.699, 4.457], [8.302, 6.428, 8.359], [2.55, 12.422, 1.015], [2.792, 13.95, 11.954], [5.285, 5.787, 5.083], [1.762, 6.546, 12.576], [7.116, 10.232, 4.447], [6.104, 6.6, 14.105], [13.241, 4.945, 14.315], [3.028, 4.619, 7.065], [10.872, 3.584, 6.705], [1.902, 6.881, 5.665], [9.929, 6.686, 1.071], [3.001, 14.792, 9.29], [1.505, 3.635, 3.471], [7.992, 4.15, 11.379], [6.139, 13.112, 13.686], [10.01, 2.395, 0.543], [6.905, 1.8, 4.409], [12.934, 1.916, 2.64], [1.878, 8.408, 9.02], [14.469, 2.328, 6.9], [9.283, 5.079, 5.006], [14.425, 10.915, 3.434], [3.575, 10.086, 4.048], [14.369, 6.115, 7.197], [5.495, 13.588, 3.229], [4.697, 1.886, 12.982], [4.746, 3.042, 2.04], [10.633, 4.812, 12.237], [5.997, 10.037, 0.641], [9.301, 9.705, 6.178], [13.66, 6.348, 2.972], [0.615, 10.797, 12.255], [12.008, 12.353, 6.674], [8.868, 9.973, 10.03], [0.951, 2.471, 12.004], [3.056, 0.649, 5.679], [12.442, 12.916, 11.145], [7.533, 3.775, 2.099], [0.964, 0.95, 0.434], [12.733, 9.26, 14.9], [4.598, 10.114, 11.786], [10.013, 11.574, 13.083], [13.217, 7.841, 11.184]]}}, "structure_relaxed_by_dft": {"cubic_cell_side_angstrom": 15.114, "positions_angstrom": {"As": [[14.144, 14.466, 9.76], [14.597, 12.976, 7.753], [1.302, 14.437, 4.422], [6.711, 12.851, 5.551], [7.243, 4.424, 14.56], [9.366, 0.432, 12.161], [9.191, 13.136, 8.823], [9.176, 0.117, 7.409]], "Si": [[14.301, 5.959, 12.137], [13.749, 8.304, 6.169], [0.71, 8.657, 11.234], [8.741, 13.722, 13.671], [7.233, 4.245, 5.755], [7.256, 6.603, 10.793], [4.741, 11.725, 2.161], [1.87, 10.592, 2.201], [0.565, 1.226, 3.064], [14.668, 14.705, 6.052], [9.596, 4.772, 14.801], [2.655, 11.944, 11.023], [13.529, 0.43, 0.594], [4.291, 8.872, 9.896], [7.865, 9.013, 8.177], [5.628, 7.815, 1.463], [1.779, 2.66, 6.008], [12.477, 6.982, 0.743], [10.571, 14.268, 10.475], [11.11, 12.345, 0.35]], "Te": [[7.161, 7.321, 3.42], [2.886, 3.021, 10.943], [1.869, 8.667, 0.507], [11.114, 10.393, 1.919], [12.603, 14.14, 4.63], [9.072, 13.909, 5.161], [13.926, 4.0, 10.587], [3.714, 3.887, 15.055], [12.387, 9.561, 7.908], [0.669, 9.699, 5.576], [6.906, 13.069, 10.049], [3.304, 6.912, 2.043], [7.061, 0.587, 10.832], [9.408, 14.05, 1.022], [13.594, 13.042, 0.405], [6.617, 0.882, 7.426], [8.026, 8.524, 12.242], [2.801, 12.534, 8.614], [4.759, 6.462, 10.517], [6.985, 3.653, 8.184], [12.112, 1.473, 13.973], [11.966, 5.983, 8.604], [5.475, 9.747, 7.804], [12.014, 0.777, 9.115], [5.72, 0.286, 0.351], [12.054, 7.8, 4.382], [8.318, 6.513, 8.493], [2.721, 12.636, 0.935], [2.682, 14.175, 12.184], [5.424, 5.955, 5.17], [1.576, 6.604, 12.525], [7.241, 10.494, 4.493], [6.172, 6.847, 14.252], [13.208, 5.09, 14.308], [2.987, 4.483, 7.258], [11.125, 3.973, 6.881], [2.057, 6.666, 5.746], [9.96, 6.903, 0.983], [3.076, 0.269, 9.648], [1.412, 3.514, 3.664], [7.833, 4.281, 11.699], [6.264, 13.265, 13.735], [9.914, 2.438, 0.651], [7.099, 1.944, 4.719], [13.082, 1.404, 3.001], [1.925, 8.66, 8.991], [14.635, 1.966, 6.979], [9.481, 5.293, 5.135], [14.788, 11.076, 3.383], [3.689, 10.296, 3.955], [14.649, 6.248, 7.298], [5.786, 13.776, 3.212], [4.523, 1.832, 13.295], [4.837, 2.887, 2.224], [10.547, 4.827, 12.466], [6.119, 10.17, 0.627], [9.259, 9.817, 6.217], [13.645, 6.158, 2.819], [0.562, 11.007, 12.123], [12.148, 12.249, 7.033], [9.278, 9.889, 10.048], [0.513, 2.573, 12.286], [3.186, 0.576, 5.754], [12.552, 12.867, 11.213], [7.545, 3.772, 2.155], [0.877, 1.056, 0.556], [13.021, 9.367, 0.142], [4.484, 10.368, 11.9], [10.137, 11.614, 13.228], [13.332, 8.082, 11.186]]}}, "run_times": ["melt and quench on a learned NEP in LAMMPS, and an anneal on PET-MAD-S 1.6, 6 runs (98 to 102 atoms): 982 to 1,037 s each on 4 vCPUs (AMD EPYC).", "r²SCAN+rVV10 relaxation in VASP, 6 runs (98 to 102 atoms): 871 to 1,748 s each on 16 vCPUs (AMD EPYC, Intel Xeon).", "r²SCAN response to a field in VASP, with no result, 3 runs: 92 to 9,125 s each on 16 vCPUs (AMD EPYC).", "r²SCAN+rVV10 elastic constants in VASP, 6 runs (98 to 102 atoms): 1,036 to 1,328 s each on 16 vCPUs (AMD EPYC, Intel Xeon).", "HSE06 levels in VASP, 4 runs (98 to 102 atoms): 173 to 247 s each on 16 vCPUs (AMD EPYC).", "r²SCAN optical spectrum in VASP, 4 runs (98 to 102 atoms): 459 to 802 s each on 16 vCPUs (AMD EPYC, Intel Xeon).", "r²SCAN response to a field in VASP (102 atoms): 4,914 s on 16 vCPUs (AMD EPYC)."]}